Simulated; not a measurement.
{"formula": "BaCu2V2O8", "space_group": "I-42d", "property": "altermagnetism and spin splitting", "method": {"name": "r²SCAN+U (U = 3 eV on Cu and 1 eV on V)", "program": "dft", "known_error": "Its classing of a given order agreed with a second analysis for all 137 antiferromagnets in our tests, and r²SCAN overstated the largest splitting by 40% in the one metal that we set against photoemission (Yang et al., arXiv:2405.12575)."}, "notes": ["These values belong to the calculated collinear order, which may well not be the real one, and another order would have others.", "A mean splitting is over a k-mesh with points where symmetry allows no splitting, which in our tests made it typically 5% too low, and can hide most of a small one.", "The remaining notes are on the crystal's structure and ground state.", "In our tests on ten oxides and oxychlorides of divalent Cu, the gap in r²SCAN with a U missed measured ones by 0.4 eV on average, and was from 1.0 too narrow to 0.4 too wide.", "r²SCAN+U can choose the wrong magnetic order, or give one to a crystal that really has none."], "caution": "Some of these results are doubtful; see the notes after them.", "structure": {"cell": {"a": 12.819, "c": 8.121}, "sites": [["Ba", "4a", 0, 0, 0], ["Ba", "4b", 0, 0, 0.5], ["Cu", "16e", 0.1583, 0.1755, 0.2564], ["V", "8d", 0.4461, 0.25, 0.125], ["V", "8d", 0.9028, 0.25, 0.125], ["O", "16e", 0.0199, 0.6628, 0.0322], ["O", "16e", 0.0226, 0.6599, 0.5246], ["O", "16e", 0.1304, 0.1825, 0.4895], ["O", "16e", 0.172, 0.677, 0.268]], "relaxed_in": "r²SCAN+U (U = 3 eV on Cu and 1 eV on V)", "starting_structure": "a measured one from the Crystallography Open Database"}, "values": {"is_altermagnet": true, "largest_spin_moment_within_a_sphere_μB": 0.71, "wave_type": "d", "mean_splitting_in_the_top_1_eV_of_filled_states_eV": 0.011, "mean_splitting_in_the_bottom_1_eV_of_empty_states_eV": 0.013, "largest_splitting_in_those_filled_states_eV": 0.083, "is_clearly_below_other_sorts_of_order": false, "best_other_order_less_best_altermagnet_meV_per_magnetic_atom": 0.0}, "ground_state": {"method": "r²SCAN+U", "program": "dft", "energy_above_hull_meV_per_atom": 0, "magnetic_order": "antiferromagnetic"}, "notes_on_the_results": {"notes": ["In the calculated order, spins are parallel out to 2.86 Å, and opposed in all of the Cu–Cu pairs at 3.04 Å. The real crystal's pattern can be another.", "It is an altermagnet, of d-wave type. No translation or inversion takes one spin's atoms to the other's, but a twofold rotation does. So the two spins' bands are split, with a sign that changes across two surfaces through Γ. Of the orders that were searched, the best that isn't an altermagnet lies within 0.5 meV per Cu of it, which is too close to rank. That compares the best order of each sort on the structure and k-points of the search's rougher runs, and so leaves out what each gains by relaxing. The two oppose about the same shares of the near pairs of spins, so a list of orders by those shares may show them as one. An order that alternates from cell to cell is no altermagnet. For each of the 4 distinct ways to double the cell, the one that is most like this order was also run, with no atom moved from this order's own relaxed structure. The lowest of those, which alternates across the (100) planes, lies within 0.5 meV per Cu of it, which is too close to rank. The energy that is given for the best other order counts the lowest of the doubled cells too.", "The splittings leave out spin–orbit coupling, and are between each band and the same band of the other spin at its k-point. The largest splitting found in the top 1 eV of the filled states is 0.083 eV, between −0.09 and 0.00 eV from the valence top, at a point near k = (0.33, 0.25, 0.28). Bands are paired in order of energy, which understates a splitting where they cross. Here k is in the reciprocal axes of the conventional cell."]}, "run_times": {"this_property": ["r²SCAN+U single point, 5 runs (spin-polarised): from 79 s (52 atoms, 32 k-points) to 2.7 min (104 atoms, 16 k-points) on 16 vCPUs (AMD EPYC), summing to 11 min."]}}